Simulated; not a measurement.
{"formula": "Tl3VS4", "space_group": "I-43m", "property": "the gap and the moments in a hybrid functional", "method": {"name": "a hybrid functional, starting from the crystal as relaxed in r²SCAN+rVV10", "program": "dft", "settings": {"hybrid": "B3LYP"}, "run_in": "B3LYP", "as_run": ["The DFT code calculated the crystal as relaxed in r²SCAN+rVV10, with no atom moved, in B3LYP, which has 20% exact exchange at every range, with parameters fitted to molecules."], "in_general": "Bands and any moments are made self-consistent in the hybrid from the ground state's magnetic order, with atoms held and without spin–orbit coupling. The less a crystal screens, the more exact exchange it needs. In our tests against 125 nonmagnetic solids' measured gaps, HSE06 was mostly nearer where PBE0 gave under 5 eV, which averaged 0.5 too wide. PBE0 was nearer above. Beyond 6.5 eV both fell short. The DFT code gives the levels and the moments, and our own scripts find the band edges among them.", "caveats": ["Spin–orbit coupling, which is left out, may narrow this gap. In our tests on 202 insulators with thallium, pooled over methods from PBE and r²SCAN to hybrids and G₀W₀, it took 0.15 eV off the gap in the median, and up to 1.0."]}, "notes": ["The DFT code calculated the crystal as relaxed in r²SCAN+rVV10, with no atom moved, in B3LYP, which has 20% exact exchange at every range, with parameters fitted to molecules."], "structure": {"cell": {"a": 7.503}, "sites": [["Tl", "6b", 0, 0.5, 0.5], ["V", "2a", 0, 0, 0], ["S", "8c", 0.1657, 0.1657, 0.1657]], "relaxed_in": "r²SCAN+rVV10", "starting_structure": "a measured one from the Crystallography Open Database"}, "values": {"band_gap_by_B3LYP_in_eV": 3.14}, "notes_on_the_results": {"notes": ["Band gap (B3LYP): 3.14 eV, direct, at N. Spin–orbit coupling, which is left out, may narrow this gap. In our tests on 202 insulators with thallium, pooled over methods from PBE and r²SCAN to hybrids and G₀W₀, it took 0.15 eV off the gap in the median, and up to 1.0. r²SCAN+rVV10's own gap is 2.11 eV, and direct."]}, "run_times": {"this_calculation": ["B3LYP single point (8 atoms, 4×4×4 k-mesh): 13 s on 16 vCPUs (AMD EPYC)."]}}